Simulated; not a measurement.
{"formula": "Pd7BiTe2", "space_group": "I4/mmm", "property": "relaxed structure and formation energy", "method": {"name": "r²SCAN", "program": "dft", "known_error": "On compounds other than oxides and halides in our tests, it missed measured formation enthalpies by 0.06 eV per atom and volumes by 1.6% on average. Its competing phases and elements may have used any of our builds. Put on one zero, their energies agreed within 0.13 meV per atom in nine of ten, but about one magnetic run in fifty ended in another state."}, "notes": ["The values with spin–orbit coupling rest on a further run, with no atom moved. All the others leave it out. In our tests on four compounds of Pb, formation energies lay 0.12 eV per atom below measured enthalpies on average without the coupling, and 0.03 below with it.", "The hull is built from a list of measured and predicted phases of these elements, in the same method. Most of those were relaxed by a learned potential and then loosely by DFT, which in a few left the potential's cell as it was.", "In our tests the cohesive energies of 22 transition metals missed by 0.4 eV per atom on average, and a compound carries its elements' errors in proportion.", "Without spin–orbit coupling, which lowers free atoms of Tl, Pb, Bi and Po, the cohesive energy is too high.", "The states at the Fermi level are averaged over about 0.1 eV.", "A label such as Pd1 counts that element's sites, in the structure's order.", "The formation energy is relative to fcc Pd (ferromagnetic in r²SCAN, unlike the real metal; the moments lower that metal by about 10 meV per Pd atom), rhombohedral Bi and trigonal Te.", "Our list of phases has no other structure of this formula, so none was compared."], "values": {"formation_energy_eV_per_atom": -0.25, "energy_above_hull_meV_per_atom": 55, "cohesive_energy_eV_per_atom": 3.8, "band_gap_eV": 0.0, "states_at_fermi_level_per_eV_per_atom": 0.43, "unenhanced_sommerfeld_coefficient_mJ_per_K2_per_mol_of_atoms": 1.01, "density_g_per_cm3": 10.6, "volume_Å3_per_atom": 18.94, "magnetic_order": "none", "formation_energy_with_spin_orbit_eV_per_atom": -0.216, "band_gap_with_spin_orbit_eV": 0.0, "states_at_fermi_level_with_spin_orbit_per_eV_per_atom": 0.44, "dimensions_of_bonding": 3, "is_polar": false, "nearest_neighbours_Å": {"Pd–Te": 2.65, "Pd–Bi": 2.87, "Pd–Pd": 2.87}, "neighbours": {"Pd1": "8 Pd at 2.87 Å and 4 Bi at 3.10 Å", "Pd2": "4 Te at 2.71 Å and 6 Pd (2 at 3.08 and 4 at 3.10 Å) [PdTe₄ tetrahedron]", "Pd3": "2 Te at 2.65 Å, 7 Pd (2 at 2.87, 1 at 3.08 and 4 at 3.10 Å) and 2 Bi at 2.87 Å", "Bi": "12 Pd (8 at 2.87 and 4 at 3.10 Å) [cuboctahedron]", "Te": "8 Pd (4 at 2.65 and 4 at 2.71 Å) [TePd₈ cube]"}, "lowest_mixture_of_other_formulas": [{"formula": "Pd3Te2", "space_group": "R32", "share_of_atoms": 0.5, "formation_energy_eV_per_atom": -0.398, "structure_is_from": "OQMD"}, {"formula": "Pd5Bi", "space_group": "C2/m", "share_of_atoms": 0.3, "formation_energy_eV_per_atom": -0.195, "structure_is_from": "Alexandria"}, {"formula": "Pd3Bi", "space_group": "Pmma", "share_of_atoms": 0.2, "formation_energy_eV_per_atom": -0.239, "structure_is_from": "the Materials Project"}], "energy_above_that_mixture_meV_per_atom": 55}, "structure": {"cell": {"a": 4.379, "c": 19.749}, "sites": [["Pd", "2a", 0, 0, 0], ["Pd", "4d", 0, 0.5, 0.25], ["Pd", "8g", 0, 0.5, 0.0942], ["Bi", "2b", 0, 0, 0.5], ["Te", "4e", 0, 0, 0.1696]], "relaxed_in": "r²SCAN", "before_relaxation": {"source": "a calculated one from the Alexandria database", "space_group": "I4/mmm", "cell": {"a": 4.384, "c": 20.198}, "sites": [["Pd", "2a", 0, 0, 0], ["Pd", "4d", 0, 0.5, 0.25], ["Pd", "8g", 0, 0.5, 0.0947], ["Bi", "2b", 0, 0, 0.5], ["Te", "4e", 0, 0, 0.1703]]}}, "notes_on_the_results": {"notes": ["DFT reaches this structure both by itself and after a learned potential has taken the relaxation's first steps. No distortion of lower symmetry was looked for, except any that an order of spins or orbitals brings, so the crystal may be unstable against one.", "Through its 4 Te, Pd2 shares edges with 6 Pd, and corners with 16 Pd (Pd–Te–Pd 108 to 178°). Through its 2 Te, Pd3 shares an edge with 1 Pd, and corners with 12 Pd (Pd–Te–Pd 72 to 178°). That count leaves out Bi.", "No lower state came from starting with parallel spins."]}, "run_times": {"relaxation_and_ground_state": ["The learned potential PET-MAD, first guess at the structure, which DFT may not use (10 atoms): 8 s on 4 vCPUs (AMD EPYC).", "r²SCAN single point, 6 runs (10 atoms): from 11 s (49 k-points, spin-polarised) to 37 s (512 k-points) on 4 vCPUs (Intel Xeon), summing to 2.1 min.", "r²SCAN relaxation, 4 runs (10 atoms): from 6 s (512 k-points, 4 steps) to 13 s (243 k-points, 2 steps) on 16 vCPUs, summing to 34 s.", "r²SCAN relaxation (10 atoms, 72 k-points, 7 steps): 22 s on 4 vCPUs (Intel Xeon).", "r²SCAN single point with band energies (10 atoms, 243 k-points, bands at 127 k-points): 6 s on 16 vCPUs (AMD EPYC).", "r²SCAN single point with density of states (10 atoms, 147 k-points, 1,176-point k-mesh for the density of states): 45 s on 4 vCPUs (Intel Xeon).", "r²SCAN+SOC single point with density of states (10 atoms, 147 k-points, 1,176-point k-mesh for the density of states): 48 s on 16 vCPUs (Intel Xeon).", "Together these used 37 vCPU-minutes."]}}